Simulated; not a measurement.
{"material": "amorphous B₆₀Al₄₀ oxide", "family": "silicate glasses and oxynitrides", "design": {"base": "B", "second": "Al", "second_percent": 40, "third": null, "third_percent": 0, "fourth": null, "fourth_percent": 0, "nitrogen": 0}, "nominal_atomic_percent": {"Al": 16.0, "B": 24.0, "O": 60.0}, "method": "One cell of this glass, which learned potentials quenched from the melt and DFT then relaxed. One cell's values scatter about the glass's. Springs kept the hot anions from pairing. So fast a quench leaves more disorder than a real glass has, and the composition may really crystallise or unmix. VASP then calculated the cells in r²SCAN+rVV10 at one k-point, without spin. A cell counts as relaxed if no force is over 0.15 eV/Å. A learned potential proposes how the ions follow a strain or a field, and directions in which it slides are pinned. That can leave one cell's modulus a fifth too high. The moduli are Voigt's averages, an upper bound. Neighbours are counted within 1.32 times the cation's usual distance to its three nearest anions, and their means are over the cations. The mean bond length averages each kind of bond's median. The formation energy is from the elements' crystals and molecules, whose runs had their own cutoff and k-meshes, with no correction. The electrons' responses are plain r²SCAN's. The spectrum is of independent electrons on a finer mesh, with the empty bands raised by HSE06's shift. Tauc's line is fitted where α is 30,000 to 200,000 per cm, and no gap is given where it ends well below the cells' lowest transitions. The index is at 633 nm, from ε∞ in a finite field, with that spectrum's dispersion.", "check_against_measurements": {"summary": "Against measurements on dense films and bulk glasses of oxides and oxynitrides, this method's mean error, and its root-mean-square error in a change, were: density 1% low and 5% (45 cases); Young's modulus 18% low and 21% (29 cases); index 1% high and 3% (34 cases); dielectric constant κ 3% low and 37% (76 cases); Tauc gap 13% low and 23% (31 cases, and 1 with no value). Over amorphous materials of all sorts, they were 1% high and 2% for 50 bond lengths, and 1% high and 13% for 53 coordination numbers. No formation energy or thermal conductivity was compared.", "properties": {"density": {"bar": "met", "least_change_taken_as_resolved": "12%"}, "Young's modulus": {"bar": "missed, with an error in a change of 21% (23% among films), against a bar of 11% and 64% for predicting no change", "least_change_taken_as_resolved": "26%"}, "refractive index": {"bar": "missed, with an error in a change of 4.1% among films, against a bar of 3.5% and 19% for predicting no change", "least_change_taken_as_resolved": "7%"}, "dielectric constant κ": {"bar": "missed, with an error in a change of 37% (45% among films), against a bar of 15% and 90% for predicting no change", "least_change_taken_as_resolved": "57%"}, "Tauc gap": {"bar": "missed, with an error in a change of 23%, against a bar of 9% and 39% for predicting no change", "least_change_taken_as_resolved": "26%"}, "mean bond length": {"bar": "missed, with an error in a change of 2.7% among films, against a bar of 2% and 22% for predicting no change", "least_change_taken_as_resolved": "4%"}, "mean coordination number": {"bar": "missed, with an error in a change of 13% (15% among films), against a bar of 10% and 69% for predicting no change", "least_change_taken_as_resolved": "17%"}}}, "atoms_in_the_cell": {"Al": 16, "B": 24, "O": 60}, "density_g_per_cm3": 2.374, "youngs_modulus_gpa": 67.163, "mean_coordination": 3.625, "mean_bond_length_angstrom": 1.586, "formation_energy_ev_per_atom": -2.764, "static_dielectric_constant": 5.194, "refractive_index": 1.555, "tauc_gap_ev": 6.839, "bulk_modulus_gpa": 46.718, "shear_modulus_gpa": 26.643, "electronic_dielectric_constant": 2.389, "hse06_gap_between_levels_at_gamma_ev": 5.883, "failures": [], "structure_from_the_learned_potential": {"cubic_cell_side_angstrom": 10.492, "positions_angstrom": {"Al": [[10.242, 7.194, 2.046], [4.076, 7.792, 7.016], [0.345, 10.26, 2.06], [7.697, 2.978, 6.362], [3.734, 4.783, 8.165], [9.584, 7.255, 4.879], [6.6, 8.793, 5.421], [2.768, 2.148, 6.448], [9.967, 9.214, 9.934], [2.678, 8.662, 2.003], [3.973, 8.326, 9.756], [8.695, 1.49, 0.804], [10.071, 4.114, 1.874], [9.408, 0.859, 7.913], [4.773, 7.651, 3.662], [9.18, 0.855, 4.72]], "B": [[9.306, 3.804, 4.18], [7.257, 0.248, 6.465], [8.231, 7.045, 6.969], [3.498, 5.337, 5.539], [7.783, 7.892, 0.468], [1.919, 6.758, 4.106], [7.518, 7.772, 2.853], [7.412, 3.285, 2.566], [4.291, 0.998, 4.466], [0.981, 5.228, 9.07], [1.302, 2.879, 4.044], [5.047, 10.358, 2.516], [4.93, 0.493, 0.006], [5.628, 5.085, 2.348], [1.562, 7.655, 9.049], [5.635, 4.584, 10.347], [6.591, 7.762, 8.77], [6.462, 2.243, 10.052], [9.221, 5.071, 6.369], [2.371, 10.037, 7.035], [10.164, 3.153, 9.684], [4.788, 3.348, 5.962], [0.134, 9.689, 6.109], [2.395, 0.987, 3.068]], "O": [[1.258, 9.248, 6.7], [0.727, 6.571, 9.044], [2.853, 7.55, 3.482], [8.809, 7.441, 3.205], [7.757, 2.048, 2.182], [3.563, 9.458, 6.923], [7.629, 0.068, 5.129], [6.602, 3.583, 10.32], [4.283, 10.008, 9.904], [1.561, 2.8, 5.335], [5.32, 0.609, 3.684], [6.209, 3.857, 2.734], [5.306, 6.052, 3.216], [10.135, 0.534, 6.244], [3.016, 0.504, 4.189], [2.179, 0.849, 7.349], [3.896, 3.307, 7.196], [7.575, 1.459, 10.0], [9.228, 9.781, 8.513], [6.98, 8.318, 9.945], [2.35, 5.801, 4.961], [9.361, 5.006, 4.996], [0.573, 6.881, 3.896], [6.126, 3.485, 6.121], [4.11, 4.246, 5.059], [10.087, 2.137, 8.834], [6.51, 9.757, 6.938], [2.128, 0.11, 2.045], [8.556, 4.136, 2.911], [5.267, 7.799, 8.457], [3.285, 7.751, 0.702], [3.857, 5.948, 6.757], [9.153, 7.934, 0.478], [5.008, 7.937, 5.432], [2.862, 7.573, 8.548], [5.223, 1.687, 9.874], [9.935, 8.928, 5.259], [10.399, 4.444, 9.426], [5.034, 4.991, 9.227], [7.853, 7.544, 5.767], [8.76, 2.659, 4.893], [7.797, 1.369, 7.139], [1.992, 2.291, 2.986], [7.099, 7.533, 1.583], [9.493, 6.405, 6.766], [0.156, 3.544, 3.54], [8.691, 4.159, 7.154], [10.119, 0.611, 3.339], [9.783, 0.076, 0.687], [7.55, 7.033, 8.101], [0.104, 5.639, 1.48], [1.124, 8.811, 9.59], [5.344, 0.458, 1.356], [6.636, 8.379, 3.668], [5.38, 5.262, 1.014], [2.146, 4.647, 8.777], [0.815, 8.579, 1.936], [4.341, 1.859, 5.511], [9.875, 2.889, 0.599], [4.397, 9.157, 2.651]]}}, "structure_relaxed_by_dft": {"cubic_cell_side_angstrom": 10.492, "positions_angstrom": {"Al": [[10.249, 7.186, 2.052], [4.084, 7.805, 7.009], [0.352, 10.253, 2.048], [7.699, 2.972, 6.37], [3.751, 4.797, 8.187], [9.583, 7.24, 4.866], [6.6, 8.808, 5.398], [2.733, 2.164, 6.485], [9.956, 9.221, 9.925], [2.683, 8.651, 1.994], [3.973, 8.354, 9.741], [8.708, 1.482, 0.817], [10.081, 4.11, 1.869], [9.435, 0.855, 7.893], [4.774, 7.647, 3.652], [9.171, 0.854, 4.699]], "B": [[9.298, 3.807, 4.175], [7.258, 0.245, 6.473], [8.239, 7.078, 6.967], [3.511, 5.335, 5.55], [7.778, 7.88, 0.469], [1.924, 6.747, 4.097], [7.515, 7.736, 2.844], [7.402, 3.256, 2.572], [4.261, 0.976, 4.499], [0.992, 5.241, 9.083], [1.299, 2.886, 4.059], [5.033, 10.365, 2.527], [4.923, 0.522, 0.009], [5.618, 5.067, 2.371], [1.557, 7.675, 9.034], [5.653, 4.591, 10.359], [6.588, 7.778, 8.769], [6.488, 2.259, 10.057], [9.21, 5.082, 6.362], [2.368, 10.039, 7.034], [10.171, 3.148, 9.672], [4.775, 3.325, 5.971], [0.14, 9.673, 6.079], [2.38, 0.976, 3.084]], "O": [[1.259, 9.234, 6.687], [0.721, 6.585, 9.021], [2.858, 7.539, 3.466], [8.811, 7.416, 3.199], [7.753, 2.015, 2.192], [3.567, 9.472, 6.901], [7.626, 0.059, 5.126], [6.636, 3.601, 10.336], [4.279, 10.034, 9.898], [1.543, 2.811, 5.356], [5.298, 0.596, 3.717], [6.201, 3.834, 2.748], [5.313, 6.04, 3.242], [10.131, 0.522, 6.218], [2.987, 0.484, 4.208], [2.15, 0.847, 7.367], [3.874, 3.321, 7.213], [7.594, 1.465, 10.007], [9.228, 9.775, 8.493], [6.969, 8.323, 9.954], [2.366, 5.812, 4.97], [9.334, 5.017, 4.982], [0.575, 6.856, 3.884], [6.119, 3.429, 6.129], [4.12, 4.245, 5.066], [10.104, 2.136, 8.813], [6.505, 9.754, 6.939], [2.13, 0.097, 2.053], [8.556, 4.114, 2.894], [5.263, 7.815, 8.456], [3.296, 7.754, 0.682], [3.871, 5.953, 6.768], [9.15, 7.95, 0.483], [5.008, 7.947, 5.42], [2.858, 7.609, 8.529], [5.24, 1.716, 9.88], [9.95, 8.916, 5.217], [10.408, 4.442, 9.408], [5.07, 5.0, 9.226], [7.857, 7.572, 5.763], [8.759, 2.654, 4.891], [7.822, 1.362, 7.138], [1.989, 2.285, 3.005], [7.101, 7.47, 1.575], [9.498, 6.422, 6.741], [0.161, 3.563, 3.542], [8.68, 4.172, 7.148], [10.122, 0.616, 3.32], [9.788, 0.069, 0.679], [7.557, 7.056, 8.098], [0.097, 5.639, 1.462], [1.113, 8.825, 9.591], [5.311, 0.493, 1.373], [6.638, 8.37, 3.649], [5.356, 5.242, 1.035], [2.179, 4.675, 8.839], [0.817, 8.572, 1.939], [4.295, 1.856, 5.532], [9.885, 2.878, 0.596], [4.401, 9.151, 2.647]]}}, "run_times": ["melt and quench on the learned potential PET-MAD-S 1.6 (with VASP's single points, to correct its pressure), 6 runs (100 atoms): 3,195 to 3,721 s each on 4 vCPUs (Intel Xeon).", "r²SCAN+rVV10 relaxation in VASP, 6 runs (100 atoms): 214 to 372 s each on 16 vCPUs (AMD EPYC, Intel Xeon).", "r²SCAN response to a field in VASP, 4 runs (100 atoms): 612 to 992 s each on 16 vCPUs (AMD EPYC, Intel Xeon).", "r²SCAN+rVV10 force constants in VASP, 4 runs (100 atoms): 440 to 599 s each on 16 vCPUs (AMD EPYC, Intel Xeon).", "r²SCAN+rVV10 elastic constants in VASP, 6 runs (100 atoms): 553 to 963 s each on 16 vCPUs (AMD EPYC, Intel Xeon).", "HSE06 levels in VASP, 4 runs (100 atoms): 69 to 99 s each on 16 vCPUs (AMD EPYC, Intel Xeon).", "r²SCAN optical spectrum in VASP, 4 runs (100 atoms): 289 to 778 s each on 16 vCPUs (AMD EPYC, Intel Xeon)."]}